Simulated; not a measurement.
{"formula": "IrPtZnGa", "space_group": "F-43m", "property": "Mössbauer parameters", "of": {"nucleus": "193Ir"}, "method": {"name": "r²SCAN", "program": "dft", "known_error": "In our tests its isomer shifts missed 7 measured ones by 0.12 mm/s on average, of a range of 2.5, but none was in an alloy."}, "notes": ["The parameters are for atoms at rest. They are calculated with harder PAW data than usual. Velocities are for the γ ray of 73 keV.", "The isomer shift is against Ir metal, from the density at the nucleus by a straight line that is fitted to the measured shifts of 7 sites. So few sites make the known error itself unsure, and five of them are complex ions, which we calculated in salts of our own choice.", "The values leave out spin–orbit coupling."], "values": {"sites": {"Ir": {"isomer_shift_mm_per_s": -1.24, "quadrupole_splitting_mm_per_s": 0}}}, "structure": {"cell": {"a": 6.07}, "sites": [["Ir", "4a", 0, 0, 0], ["Pt", "4b", 0.5, 0.5, 0.5], ["Zn", "4c", 0.25, 0.25, 0.25], ["Ga", "4d", 0.75, 0.75, 0.75]], "relaxed_in": "r²SCAN", "starting_structure": "a calculated one from the Alexandria database"}, "ground_state": {"method": "r²SCAN", "program": "dft", "energy_above_hull_meV_per_atom": 85, "magnetic_order": "none"}, "notes_on_the_results": {"notes": ["By Löwdin's projections, Ir's d orbitals hold 8.35 electrons. These counts move charge from anions to cations, so they compare only between sites with like neighbours, and to about 0.03 electron."]}, "run_times": {"this_property": ["r²SCAN single point with electric field gradients, 2 runs (4 atoms, 800 eV cutoff): 71 s (19×19×19 k-mesh) and 4.4 min (26×26×26 k-mesh) on 4 vCPUs (Intel Xeon).", "r²SCAN single point (4 atoms, 16×16×16 k-mesh): 33 s on 4 vCPUs (Intel Xeon).", "Together these used 25 vCPU-minutes."]}}